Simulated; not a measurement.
{"formula": "K4Co(PO4)2", "space_group": "C2/m", "property": "electric field gradients and quadrupole couplings", "method": {"name": "r²SCAN+U (U = 2.3 eV on Co)", "program": "dft", "known_error": "In our tests on 74 crystals, none a known magnet or with a U, 83 quadrupole couplings lay typically 10% from the measured ones, but small ones can be far off, and in four salts with nearly degenerate d orbitals Fe's Mössbauer splittings were mostly 1.6 to 3 times too large."}, "notes": ["The gradients are for atoms at rest. Vzz is the tensor's principal value of largest size. A coupling is the size of eQVzz/h, for the isotope's tabulated quadrupole moment Q (Stone, IAEA, INDC(NDS)-0833, 2021). A site's number counts its element's sites in the structure's order.", "The gradients are those of the magnetic state, whose order, uneven filling of the orbitals or slight distortion can give a site a gradient or an asymmetry that the structure's symmetry forbids. Where it makes a site's atoms differ, the largest is given. An NQR line leaves out the hyperfine field of that order, which would split it.", "The remaining notes are on the crystal's structure and ground state.", "In our tests on oxides, the gap in r²SCAN with a U missed measured ones by 0.5 eV on average, and was about as often too wide as too narrow.", "r²SCAN+U can choose the wrong magnetic order, or give one to a crystal that really has none."], "caution": "The crystal's structure or ground state is in some doubt; see the notes after the results.", "values": {"sites": {"K1": {"Vzz_1e21_V_per_m2": -1.73, "asymmetry": 0.42, "isotope": "39K", "quadrupole_coupling_size_MHz": 2.52, "highest_NQR_line_MHz": 1.29}, "K2": {"Vzz_1e21_V_per_m2": -2.49, "asymmetry": 0.46, "isotope": "39K", "quadrupole_coupling_size_MHz": 3.63, "highest_NQR_line_MHz": 1.88}, "Co": {"Vzz_1e21_V_per_m2": 12.1, "asymmetry": 0.4, "Vzz_axis": "at 64° to its shortest bond (to O)", "isotope": "59Co", "quadrupole_coupling_size_MHz": 122, "highest_NQR_line_MHz": 25.8}, "P": {"Vzz_1e21_V_per_m2": 1.23, "asymmetry": 0.71}, "O1": {"Vzz_1e21_V_per_m2": 9.49, "asymmetry": 0.12, "isotope": "17O", "quadrupole_coupling_size_MHz": 5.88, "highest_NQR_line_MHz": 1.76}, "O2": {"Vzz_1e21_V_per_m2": 8.44, "asymmetry": 0.24, "isotope": "17O", "quadrupole_coupling_size_MHz": 5.23, "highest_NQR_line_MHz": 1.55}, "O3": {"Vzz_1e21_V_per_m2": 7.92, "asymmetry": 0.58, "isotope": "17O", "quadrupole_coupling_size_MHz": 4.9, "highest_NQR_line_MHz": 1.39}}}, "structure": {"cell": {"a": 15.077, "b": 5.66, "c": 5.037, "beta": 94.88}, "sites": [["K", "4i", 0.2679, 0, 0.2088], ["K", "4i", 0.4227, 0, 0.7285], ["Co", "2a", 0, 0, 0], ["P", "4i", 0.121, 0, 0.6421], ["O", "4i", 0.0986, 0, 0.3378], ["O", "4i", 0.2227, 0, 0.7], ["O", "8j", 0.0801, 0.2194, 0.7759]], "relaxed_in": "r²SCAN+U (U = 2.3 eV on Co)", "starting_structure": "a calculated one from the Open Quantum Materials Database"}, "ground_state": {"method": "r²SCAN+U", "program": "dft", "energy_above_hull_meV_per_atom": 5, "magnetic_order": "ferromagnetic", "kind_of_order_is_decided_in_this_method": false}, "notes_on_the_results": {"notes": ["By Löwdin's projections, Co's d orbitals hold 7.23 electrons, and dxy + dx²−y² − (dxz + dyz)/2 − dz² is +0.44, with z along the axis of Vzz. These counts move charge from anions to cations, so they compare only between sites with like neighbours, and to about 0.03 electron. A positive imbalance makes Vzz more positive, but uneven p orbitals, which aren't counted, often outweigh it.", "The remaining notes are on the crystal's structure and ground state.", "The crystal's relaxation began in space group P-1 with 15 atoms in the primitive cell, and ended within 0.03 Å of the higher symmetry of space group C2/m.", "The magnetic order is undecided, since the lowest states are too close to rank with confidence.", "The electrons with a U may settle in several states, and this is the lowest that a search found in this cell."]}, "run_times": {"this_property": ["r²SCAN+U single point with electric field gradients (15 atoms, 192 k-points, spin-polarised): 76 s on 16 vCPUs (Intel Xeon).", "r²SCAN+U single point (15 atoms, 192 k-points, spin-polarised): 1.9 min on 16 vCPUs (Intel Xeon).", "Together these used 50 vCPU-minutes."]}}